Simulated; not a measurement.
{"fragment": "HfCp2(NH)Cl", "formula": "HfC10H11NCl", "abbreviations": {"Cp": "cyclopentadienyl, C5H5"}, "face": "HfN(100)", "about": "Part of a network of reactions for the thermal atomic layer deposition of HfN on itself. The slab was cut from the crystal at rev-vdW-DF2's lattice (a = 4.529 Å), and is 6.9 Å thick, with its lowest 50% of atoms held and Hf and N outermost. In rev-vdW-DF2 it had the lowest surface energy of 6 endings with the film's own formula, of 6 low-index faces that aren't polar, each in its smallest cell. In rev-vdW-DF2's tests of this slab with Cl, CO and an adatom, a finer k-mesh than the energies' moved an energy of adsorption by up to 0.02 eV (1.1%), a wider cell (where the site was the same) by 0.01 eV (0.6%), and more held layers by 0.07 eV (3.0%), where the percentages are of those energies' mean size. Its low work function can bring the program's warning of density in the vacuum, but 7.5 Å more vacuum moved the energies of NH₃, NH₂ and Br by at most 0.001 eV (0.1% of their binding). Vibrations are taken on a rigid slab, so by the reduced mass the stretch of a bond to one of its N, other than H's, can be a quarter or more too low.", "method": "Plane-wave PAW DFT. rev-vdW-DF2 made the structures and vibrations, from starts that learned potentials proposed, and r²SCAN+rVV10, optB88-vdW and RPBE are single points on those structures. optB88-vdW is close kin to rev-vdW-DF2, so their agreement shows little, and RPBE has no dispersion, so it binds large fragments too weakly. A star marks what is adsorbed. Each fragment is alone in its cell on a clean face, where a film that grows is crowded and rough. Energies are electronic, with no zero-point energy unless they say so. The slab is Hf60N60, with its lowest 60 atoms held, in a cell of 1.54 nm² by 27.5 Å, with a dipole correction. Its k-mesh is 2×2 shifted for structures and 3×3 shifted for energies, which are extrapolated from a Gaussian smearing of 0.2 eV. Each energy had a search for lower electronic states. rev-vdW-DF2's also tested for a magnet, and the other methods have spin only where it found one. Free molecules and solids were relaxed in rev-vdW-DF2 too, in cells and meshes of their own, and each method has one cutoff for them and the slab. Atoms count as bonded within 1.22 times the sum of their covalent radii plus 0.1 Å, and hollows of different stacking aren't told apart. Wavenumbers are with the slab held still, so by the reduced mass the stretch of a bond to one of its atoms is too low, by up to about half where that atom is much the lighter.", "search": "The learned potential PET-MAD relaxed 112 starts, which were made by docking it at random sites. It then tried 96 changes to the lowest. Another learned potential relaxed 144 more starts. DFT relaxed 5 of the proposed structures. Its state came from none of those searches' starts, but from a second search or a saddle's descent.", "known_errors": ["Against 9 binding energies of H, O and small molecules on Ru, Rh and Ir, derived from measurements, the mean absolute error was 0.33 eV (29% of the mean size) in rev-vdW-DF2, 0.49 (43%) in r²SCAN+rVV10, 0.33 (29%) in optB88-vdW and 0.29 (25%) in RPBE. In rev-vdW-DF2, all of them were too strong. RPBE's error is mostly that of NH₃ and two alkanes, which it binds too weakly or not at all. In rev-vdW-DF2, 7 differences between them of over 0.2 eV (0.61 on average) were 25% off, and 100% had the right sign. So rev-vdW-DF2 missed our pass mark (0.2 eV and 25%, with differences under 50% off and 85% right in sign). Trends between faces are barely tested. No measured case had a halogen, a precursor or a large ligand, or was on Mo or a compound.", "In all 26 whole reactions that were checked against tabulated enthalpies (of metal halides, carbonyls and RuO₄), all four methods put the way from the gaseous precursor to the film too far uphill, by a mean 1.6 to 1.9 eV a molecule (47% to 57% of the mean size). Their spread doesn't show this error, and how it's shared among the steps is unknown.", "A random 75 early fragments were searched again, about three times as hard and from another seed. In rev-vdW-DF2 that found a state over 0.1 eV lower (3% of a mean formation energy) in 6 of them, by at most 0.8 eV. The larger ones among them had had about 50 to 65 starts on PET-MAD, where later ones have 112."], "first_starts_that_became_something_else_on_PET-MAD": {"Hf(cyclo[CH(NH)CHCHCHCH])CpCl*": 2}, "formation_energy_eV": {"reaction": "Hf(solid) + 10 CH4(g) + HCl(g) + NH3(g) → HfCp2(NH)Cl* + 16.5 H2(g)", "r²SCAN+rVV10": 5.81, "optB88-vdW": 4.7, "RPBE": 9.04, "signs": "agree"}, "in_rev-vdW-DF2": {"bonded": "Hf to 4 Hf and 1 N; C to 1 Hf (×2); Cl to 1 Hf; N to 1 Hf", "bonds_to_the_slab_Å": {"Hf1–N(s)": [2.24], "Hf1–Hf(s)": [3.14, 3.23, 3.44, 3.46], "C6–Hf(s)": [2.78], "C12–Hf(s)": [2.69], "Cl22–Hf(s)": [2.55], "N23–Hf(s)": [2.06]}, "own_bonds_Å": {"Hf1–C2": 2.61, "Hf1–C4": 2.58, "C2–C4": 1.4, "Hf1–C6": 2.48, "C4–C6": 1.44, "Hf1–C8": 2.53, "C6–C8": 1.43, "Hf1–C10": 2.59, "C2–C10": 1.43, "C8–C10": 1.41, "C12–C14": 1.43, "C14–C16": 1.41, "C16–C18": 1.4, "Hf1–C20": 2.44, "C12–C20": 1.46, "C18–C20": 1.42, "Hf1–Cl22": 2.83, "Hf1–N23": 2.01}, "bader_charge_e": -1.1, "bader_charges_e": {"Hf1": 2.01, "C2": -0.13, "C4": -0.13, "C6": -0.32, "C8": -0.11, "C10": -0.13, "C12": -0.28, "C14": -0.11, "C16": -0.04, "C18": -0.04, "C20": -0.25, "Cl22": -0.74, "N23": -1.41}, "work_function_eV": {"clean": 2.87, "with_it": 3.13}, "d_band_centre_of_the_bonded_atoms_when_clean_eV": 1.44, "largest_move_of_a_slab_atom_Å": 0.23, "wavenumbers_cm-1": "53 58 65 80 96 101 106 120 126 142 159 162 180 218 231 239 258 263 276 447 540 574 588 593 600 604 670 683 706 725 753 764 780 815 816 830 841 843 871 883 910 967 979 983 999 1027 1047 1050 1054 1099 1116 1213 1234 1300 1334 1336 1365 1411 1412 1422 1434 2955 3020 3033 3082 3102 3120 3128 3137 3146 3152 3429", "poses_and_their_eV_above_it_on_the_structures_mesh": [["Hf to 4 Hf and 1 N; C to 1 Hf (×2); Cl to 1 Hf; N to 1 Hf", 0.0], ["Hf to 4 Hf and 1 N; C to 1 Hf (×2); C to 2 Hf; Cl to 1 Hf; N to 1 Hf", 0.07], ["Cl to 1 Hf; N to 1 Hf", 0.43]], "structure_Å": "Hf1 0.00 0.00 2.37; C2 -1.55 -0.13 4.47; H3 -1.47 -0.98 5.13; C4 -2.39 -0.04 3.35; H5 -3.06 -0.82 2.98; C6 -2.14 1.21 2.70; H7 -2.82 1.69 1.99; C8 -1.19 1.92 3.50; H9 -0.80 2.91 3.29; C10 -0.82 1.09 4.58; H11 -0.09 1.33 5.35; C12 2.33 -1.75 2.66; H13 2.06 -2.75 2.31; C14 3.65 -1.21 2.66; H15 4.49 -1.64 2.11; C16 3.75 -0.24 3.68; H17 4.62 0.38 3.89; C18 2.54 -0.21 4.38; H19 2.32 0.41 5.24; C20 1.63 -1.14 3.78; H21 0.85 -1.66 4.33; Cl22 -0.92 -2.68 2.50; N23 1.28 1.53 2.14; H24 1.67 2.14 2.86; Hf(s) -1.90 0.94 -0.06; Hf(s) 1.28 1.73 0.09; Hf(s) -1.10 -2.23 -0.01; Hf(s) 2.08 -1.42 0.00; N(s) 0.09 -0.25 0.15"}, "run_times": ["a search for a fragment's poses with the learned potential PET-MAD (144 atoms): 1,736 s on 16 vCPUs (Intel Xeon).", "relaxations with a learned potential, and not DFT (144 atoms): 46 s on one shared H100.", "rev-vdW-DF2 relaxation of a slab, 6 runs (120 to 144 atoms): 125 to 1,736 s each on 16 vCPUs (AMD EPYC, Intel Xeon).", "a run of the DFT code that needed more memory, 3 runs (120 to 144 atoms): 345 to 715 s each on 16 vCPUs (AMD EPYC, Intel Xeon).", "rev-vdW-DF2 single point on a slab, with a search for lower electronic states, 3 runs (120 to 144 atoms): 622 to 1,833 s each on 32 vCPUs (AMD EPYC, Intel Xeon).", "r²SCAN+rVV10 single point on a slab, with a search for lower electronic states, 2 runs (120 to 144 atoms): 533 to 994 s each on 16 vCPUs (AMD EPYC, Intel Xeon).", "optB88-vdW single point on a slab, with a search for lower electronic states, 2 runs (120 to 144 atoms): 323 to 495 s each on 16 vCPUs (Intel Xeon).", "RPBE single point on a slab, with a search for lower electronic states, 2 runs (120 to 144 atoms): 226 to 228 s each on 16 vCPUs (AMD EPYC, Intel Xeon).", "rev-vdW-DF2 single point on a slab, with a search for lower electronic states (120 atoms): 122 s on 16 vCPUs (AMD EPYC).", "rev-vdW-DF2 force constants of an adsorbate by finite differences in the DFT code, 4 runs (144 atoms): 1,845 to 4,827 s each on 16 vCPUs (AMD EPYC, Intel Xeon)."]}